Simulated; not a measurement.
{"formula": "TeO3", "space_group": "R-3c", "property": "large polarons", "method": {"name": "r²SCAN, by Fröhlich's model and Feynman's solution of it, from the band masses, the Born charges and the vibrations at Γ", "program": "dft", "known_error": "In our tests on six simple semiconductors and halides, the electrons' coupling lay within 20% of the value that follows from measurements in five (listed by Devreese, arXiv:cond-mat/0004497) and was half of it in CuCl (whose measured phonon we took from memory), and holes, edges of d or f bands and compounds of Pb, Bi or Po weren't tested."}, "notes": ["Spin–orbit coupling is left out. Where the edge is made of the p, d or f levels of Te, it can change a mass severalfold, and the other values change with the mass.", "Masses are in electron masses, at the polar phonons' energy from each band edge, and α is the Fröhlich coupling. The model leaves out short-range forces, which can trap a carrier whatever its α.", "Here k is in the reciprocal vectors of the cell that is given.", "The remaining notes are on the crystal's structure and ground state.", "The gap in r²SCAN is typically 20 to 30% too narrow, by our tests."], "structure": {"cell": {"a": 4.945, "c": 13.079}, "sites": [["Te", "6b", 0, 0, 0], ["O", "18e", 0.3644, 0, 0.25]], "relaxed_in": "r²SCAN", "starting_structure": "a measured one from the Crystallography Open Database"}, "values": {"electron_frohlich_coupling": 1.48, "electron_polaron_binding_meV": 106, "electron_polaron_mass_m_e": 0.71, "hole_frohlich_coupling": 4.49, "hole_polaron_binding_meV": 336, "hole_polaron_mass_m_e": 15, "mean_longitudinal_polar_phonon_meV": 70}, "ground_state": {"method": "r²SCAN", "program": "dft", "energy_above_hull_meV_per_atom": 0, "magnetic_order": "none"}, "notes_on_the_results": {"notes": ["ε∞ is 4.54 and ε₀ is 12.7, and 1/ε∞ − 1/ε₀, as a mean over directions, is 0.141. The longitudinal polar modes that screen most lie between 39 and 108 meV.", "Electrons, at Γ: the conductivity mass is 0.54, and α uses ⟨√m⟩² = 0.54. Summed over the polar modes, α is 1.48, and with a mean phonon of 70 meV the length √(ħ/2mω) is 10.0 Å. The polaron is bound by 106 meV, and its mass is 0.71.", "Holes, at a point near k = (0.11, 0, 0.22): the conductivity mass is 4.1, and α uses ⟨√m⟩² = 5.0. Summed over the polar modes, α is 4.49, and with a mean phonon of 70 meV the length √(ħ/2mω) is 3.3 Å. The polaron is bound by 336 meV, and its mass is 15. By direction and band, the masses run from about 3.0 to 9.4 or more, so one mass stands for them only roughly. So heavy a carrier, with so short a length, may really be a small polaron, which this model doesn't describe. At Γ the valence bands are within 0.03 eV of this edge, which a parabola with that conductivity mass wouldn't be, so the holes' values are rough."]}, "run_times": {"this_property": ["r²SCAN DFPT Γ-point phonons, permittivity and Born charges with their ground state (8 atoms, 196 k-points, 256-point k-mesh for the field's response in a reduced basis): 3.5 min on 16 vCPUs (Intel Xeon).", "r²SCAN single point with band energies, 3 runs (8 atoms, 100 k-points): from 4 s (bands at 56 k-points) to 23 s (bands at 197 k-points) on 4 vCPUs, summing to 33 s.", "Together these used 57 vCPU-minutes."]}}